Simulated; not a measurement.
{"formula": "CuNiF5", "space_group": "P-1", "property": "lattice thermal conductivity", "of": {"temperature_K": 300}, "method": {"name": "harmonic phonons by finite displacements in r²SCAN+U", "program": "Our DFT code for the forces and phonopy 4.13 for the interpolation, with our own scripts for the force constants and sums", "known_error": "In our tests of r²SCAN, 11 of 136 crystals with a measured structure had an imaginary mode, and in 7 crystals whose lowest mode was at 20i to 73i cm⁻¹, VASP's lay within 9 cm⁻¹ of it."}, "notes": ["Wavevectors q are in the reciprocal axes of the conventional cell.", "The remaining notes are on the crystal's structure and ground state.", "In our tests on five chlorides and bromides, the gap in r²SCAN with a U was up to 1.5 eV too narrow. We have tested no fluoride, whose gap may be several eV too narrow.", "r²SCAN+U can choose the wrong magnetic order, or give one to a crystal that really has none."], "caution": "Some of these results are doubtful; see the notes after them.", "structure": {"cell": {"a": 3.788, "b": 4.769, "c": 5.129, "alpha": 92.65, "beta": 102.57, "gamma": 107.26}, "sites": [["Cu", "1a", 0, 0, 0], ["Ni", "1g", 0, 0.5, 0.5], ["F", "1h", 0.5, 0.5, 0.5], ["F", "2i", 0.0967, 0.8545, 0.308], ["F", "2i", 0.2081, 0.7606, 0.853]], "relaxed_in": "r²SCAN+U (U = 2.4 eV on Ni)", "starting_structure": "a calculated one, made by putting other elements into a structure from the Materials Project or the Crystallography Open Database and relaxing it with the learned potential PET-OMat"}, "values": {"conductivity_W_per_m_K": null}, "ground_state": {"method": "r²SCAN+U", "program": "our DFT code", "energy_above_hull_meV_per_atom": 102, "magnetic_order": "antiferromagnetic", "kind_of_order_is_decided_in_this_method": false}, "notes_on_the_results": {"notes": ["No conductivity was calculated, since the Boltzmann equation needs every phonon to be real.", "With so small a gap the electrons are smeared by 0.15 eV, as a metal's are, which can put some of them across it.", "There are imaginary modes at 3 of the 8 wavevectors that were calculated. The lowest calculated mode is 47i cm⁻¹ at q = (1/2, 0, 1/2). It has 77% of its kinetic energy on F and 23% on Cu. F moves furthest. So the crystal would distort at 0 K, unless zero-point motion prevents it. Heat can make such a structure stable, which harmonic phonons can't show.", "The remaining notes are on the crystal's structure and ground state.", "The magnetic order is undecided, since the lowest states are too close to rank with confidence."]}, "run_times": {"this_property": ["Our DFT code, r²SCAN+U single point, 155 runs (spin-polarised): from 40 s (14 atoms, 640 k-points) to 7.6 min (28 atoms, 630 k-points) on 16 vCPUs (AMD EPYC), summing to 5.6 h.", "phonopy, phonon spectrum and thermal properties from given force constants (7 atoms): 2 s on 4 vCPUs (Intel Xeon).", "phonopy, phonon density of states from given force constants (7 atoms): 1 s on 4 vCPUs (Intel Xeon).", "Together these used 90 vCPU-hours."]}}